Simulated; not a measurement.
{"formula": "C18H32O22Y2", "space_group": "P-1", "property": "orbital make-up of the electronic states", "method": {"name": "r²SCAN+rVV10, with Löwdin's projections of the states", "program": "our DFT code", "known_error": "In our tests on 61 crystals, our DFT code and VASP agreed within 0.05 eV on a centre and 1 point on a share nine times in ten, but another choice of orbitals often changes a share by 10 to 60% of itself, and typically moves a centre by 0.1 eV, or by 0.3 for an early metal's d and 0.7 for a metal's p."}, "notes": ["Our DFT code projects the states on free atoms' orbitals, made orthogonal by Löwdin's method, and our own script averages over energy, so counts and shares are approximate.", "A shell's centre is the mean energy of the middle 80% of its filled states, over all its element's atoms, and its marks are the means around their 10% and 90% points. Its count includes its share of the bonds, so a formally empty shell has one too.", "What a shell has below the lowest energy that is counted, as in the 2s bands of N, O and F, is left out, so its count can be short.", "Energies are from the valence-band top, and states are counted down to −12 eV. A shell may have gaps between its marks, so its centre is a mean and needn't be a level. Weight in a distant band can pull a mark far out, and the centre too.", "The shares of the highest filled and the lowest empty state are means over any states that are degenerate with them. Those within 0.3 eV can differ, since a flatter band nearby can outweigh that state.", "The rest of the states lies in shells that aren't named, such as most elements' outer s, or in no orbital, as between the atoms. Most metals' empty p shells aren't projected on, so their neighbours' counts and shares take in part of that weight.", "The d shell of Y is wide enough to take in part of the neighbours' states, so its weight in the filled states can be too high.", "The remaining notes are on the crystal's structure and ground state.", "The gap in r²SCAN+rVV10 is typically 20 to 30% too narrow, by our tests."], "caution": "The crystal's structure or ground state is in some doubt; see the notes after the results.", "values": {"filled_shells": {"Y 4d": {"electrons_per_atom": 1.1, "centre_eV": -3.86, "lower_mark_eV": -7.3, "upper_mark_eV": -1.3}, "H 1s": {"electrons_per_atom": 0.5, "centre_eV": -6.15, "lower_mark_eV": -8.5, "upper_mark_eV": -3.1}, "C 2p": {"electrons_per_atom": 2.5, "centre_eV": -4.79, "lower_mark_eV": -9.2, "upper_mark_eV": -0.9}, "O 2p": {"electrons_per_atom": 4.8, "centre_eV": -3.46, "lower_mark_eV": -7.5, "upper_mark_eV": -1.0}}, "shares_within_0.3_eV_of_the_valence_band_top_percent": {"C 2p": 82, "O 2p": 17, "the rest": 1}, "shares_within_0.3_eV_of_the_conduction_band_bottom_percent": {"C 2p": 76, "O 2p": 20, "Y 4d": 1, "the rest": 2}, "shares_of_the_highest_filled_state_percent": {"C 2p": 82, "O 2p": 17, "the rest": 1}, "shares_of_the_lowest_empty_state_percent": {"C 2p": 76, "O 2p": 20, "Y 4d": 1, "the rest": 2}}, "structure": {"cell": {"a": 9.092, "b": 9.309, "c": 9.629, "alpha": 75.65, "beta": 64.31, "gamma": 90.25}, "sites": [["Y", "2i", 0.065, 0.1213, 0.1401], ["H", "2i", -0.0219, 0.2428, 0.883], ["H", "2i", 0.0819, 0.6642, -0.0095], ["H", "2i", 0.096, 0.5757, 0.3167], ["H", "2i", 0.1262, 0.3135, 0.3942], ["H", "2i", 0.1795, 0.0761, 0.3909], ["H", "2i", 0.225, 0.4398, 0.9777], ["H", "2i", 0.3162, 0.3752, 0.0825], ["H", "2i", 0.3109, 0.6532, 0.4695], ["H", "2i", 0.3335, 0.169, 0.23], ["H", "2i", 0.2909, 0.7975, 0.1739], ["H", "2i", 0.3088, 0.9747, 0.5817], ["H", "2i", 0.4322, 0.6564, 0.8456], ["H", "2i", 0.4655, 0.4782, 0.6775], ["H", "2i", 0.4504, 0.7001, 0.9849], ["H", "2i", 0.4381, 0.932, 0.315], ["H", "2i", 0.4797, 0.8072, 0.1301], ["C", "2i", 0.0116, 0.1631, 0.6364], ["C", "2i", 0.0162, 0.57, 0.4411], ["C", "2i", 0.0478, 0.3081, 0.5185], ["C", "2i", 0.2243, 0.6584, 0.7182], ["C", "2i", 0.2986, 0.0476, 0.8386], ["C", "2i", 0.33, 0.6103, 0.5753], ["C", "2i", 0.4295, 0.0019, 0.5719], ["C", "2i", 0.4423, 0.0391, 0.6928], ["C", "2i", 0.4474, 0.5212, 0.5708], ["O", "2i", 0.0146, 0.2915, 0.9441], ["O", "2i", 0.0764, 0.0523, 0.5913], ["O", "2i", 0.0862, 0.8551, 0.2153], ["O", "2i", 0.1237, 0.7477, 0.7047], ["O", "2i", 0.1537, 1.0038, 0.8677], ["O", "2i", 0.2172, 0.3598, 0.0694], ["O", "2i", 0.2333, 0.0976, 0.2729], ["O", "2i", 0.2399, 0.613, 0.8465], ["O", "2i", 0.3239, 0.1036, 0.9356], ["O", "2i", 0.3819, 0.7384, 0.1601], ["O", "2i", 0.4855, 0.3166, 0.1224]], "relaxed_in": "r²SCAN+rVV10", "starting_structure": "a measured one from the Crystallography Open Database"}, "ground_state": {"method": "r²SCAN+rVV10", "program": "our DFT code", "energy_above_hull_meV_per_atom": 125, "magnetic_order": "none"}, "notes_on_the_results": {"notes": ["The remaining notes are on the crystal's structure and ground state.", "Its volume ends 5% smaller than in the measured structure from which it began."]}, "run_times": {"this_property": ["Our DFT code, r²SCAN+rVV10 single point with density of states (74 atoms, 3×3×3 k-mesh, 7×7×7 k-mesh for the density of states): 3.8 min on 16 vCPUs (AMD EPYC)."]}}